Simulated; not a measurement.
{"formula": "Sc3Bi2Te", "space_group": "Fddd", "property": "Bader charges", "method": {"name": "r²SCAN+rVV10, with Bader's analysis of the density", "program": "our DFT code", "known_error": "In our tests on over 100 crystals, our DFT code's and VASP's mean charges of an element differed by 0.01 e in the median, and by about 0.3 e at most, in perchlorates, where our DFT code's match a calculation with all the electrons."}, "notes": ["A Bader charge is not an oxidation state: in a salt it's usually smaller, and in an alloy it also counts how the atoms share the space.", "Our own script averages the atoms' charges, and gives any maximum of the density on a bond between two like atoms of a non-metal or metalloid to those atoms.", "Electrons between the atoms, as in an electride, count as an atom's unless the density has a maximum there.", "The values leave out spin–orbit coupling."], "values": {"mean_charges_e": {"Sc": 1.55, "Bi": -1.6, "Te": -1.43}, "mean_basin_volumes_Å3": {"Sc": 12.7, "Bi": 40.3, "Te": 39.0}}, "structure": {"origin_choice": 2, "cell": {"a": 8.401, "b": 11.889, "c": 25.231}, "sites": [["Sc", "16e", 0.3729, 0.125, 0.125], ["Sc", "32h", 0.1261, 0.3737, 0.0421], ["Bi", "16g", 0.125, 0.125, 0.0414], ["Bi", "16g", 0.125, 0.125, 0.3753], ["Te", "16g", 0.125, 0.125, 0.5418]], "relaxed_in": "r²SCAN+rVV10", "starting_structure": "a calculated one from the Alexandria database"}, "ground_state": {"method": "r²SCAN+rVV10", "program": "our DFT code", "energy_above_hull_meV_per_atom": 20, "magnetic_order": "none"}, "run_times": {"this_property": ["Our DFT code, r²SCAN+rVV10 single point with Bader charges (24 atoms, 135 k-points): 21 s on 16 vCPUs (AMD EPYC)."]}}